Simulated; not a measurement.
{"formula": "CuSc5S8", "space_group": "F-43m", "property": "Raman spectrum", "method": {"name": "harmonic modes at Γ, from force constants, Born charges and Raman tensors by perturbation theory in r²SCAN, with Placzek's formula for a powder's areas at 532 nm and 300 K, off resonance", "program": "The DFT code, with our own scripts for the modes, their symmetries and their areas", "known_error": "In our tests on 40 insulators, half of 110 measured Raman lines were met within 1.4%, and nine in ten within 7%; the line of largest area was the one that is measured strongest in 8 of 10 crystals (whose spectra we took from memory), and no efficiency was set against a measured one."}, "notes": ["Strongest means of largest area. Widths aren't calculated, and a narrow line may stand taller.", "Only a few kinds of bond are examined in naming a mode's motion, so it may also stretch others.", "Copper's filled 3d levels lie too high in r²SCAN, which often makes the gap far too narrow, so the electrons' response may be several times too large.", "Stability away from Γ wasn't calculated.", "The remaining notes are on the crystal's structure and ground state.", "r²SCAN puts Cu's and Ag's filled d levels too high, so such a compound's gap is typically 0.6 to 1.1 eV too narrow, and can close."], "caution": "Some of these results are doubtful; see the notes after them.", "values": {"lines_allowed_by_symmetry": 13, "strongest_line_cm-1": 361, "strongest_line_percent_of_area": 24, "strongest_line_efficiency_1e-9_per_cm_per_sr": 1900, "total_efficiency_1e-9_per_cm_per_sr": 8100, "lines": [{"frequency_cm-1": 104, "symmetry": "T2", "area_percent_of_strongest": 62, "kinetic_energy_and_motion": "Cu 80%"}, {"frequency_cm-1": 131, "symmetry": "T2", "area_percent_of_strongest": 19, "kinetic_energy_and_motion": "Sc 58%, S 39%"}, {"frequency_cm-1": 154, "symmetry": "E", "area_percent_of_strongest": 16, "kinetic_energy_and_motion": "Sc 77%, S 23%"}, {"frequency_cm-1": 209, "symmetry": "E", "area_percent_of_strongest": 64, "kinetic_energy_and_motion": "S 100%"}, {"frequency_cm-1": 222, "symmetry": "T2", "area_percent_of_strongest": 53, "kinetic_energy_and_motion": "S 68%, Sc 28%"}, {"frequency_cm-1": 238, "symmetry": "T2", "area_percent_of_strongest": 29, "kinetic_energy_and_motion": "Sc 61%, S 38%; stretches Sc–S"}, {"frequency_cm-1": 266, "symmetry": "E", "area_percent_of_strongest": "<1", "kinetic_energy_and_motion": "S 77%, Sc 23%; stretches Sc–S"}, {"frequency_cm-1": 280, "symmetry": "T2", "area_percent_of_strongest": 11, "kinetic_energy_and_motion": "S 90%"}, {"frequency_cm-1": 292, "symmetry": "A1", "area_percent_of_strongest": 9, "kinetic_energy_and_motion": "Sc 55%, S 45%"}, {"frequency_cm-1": 342, "symmetry": "T2", "area_percent_of_strongest": 3, "kinetic_energy_and_motion": "Sc 51%, S 49%; stretches Sc–S"}, {"frequency_cm-1": 354, "symmetry": "T2", "area_percent_of_strongest": 36, "kinetic_energy_and_motion": "S 57%, Sc 43%; stretches Sc–S"}, {"frequency_cm-1": 361, "symmetry": "A1", "area_percent_of_strongest": 100, "kinetic_energy_and_motion": "S 72%, Sc 28%; stretches Sc–S"}, {"frequency_cm-1": 380, "symmetry": "A1", "area_percent_of_strongest": 16, "kinetic_energy_and_motion": "S 83%, Sc 17%; stretches Sc–S"}], "optical_modes_by_where_symmetry_allows_them": {"Raman": "3A1 + 3E", "Raman and infrared": "7T2", "neither Raman nor infrared": "3T1"}, "mean_electronic_permittivity": 7.31}, "structure": {"cell": {"a": 10.577}, "sites": [["Cu", "4a", 0, 0, 0], ["Sc", "4c", 0.25, 0.25, 0.25], ["Sc", "16e", 0.6304, 0.6304, 0.6304], ["S", "16e", 0.3832, 0.3832, 0.3832], ["S", "16e", 0.8715, 0.8715, 0.8715]], "relaxed_in": "r²SCAN", "starting_structure": "a calculated one from the Alexandria database"}, "ground_state": {"method": "r²SCAN", "program": "dft", "energy_above_hull_meV_per_atom": 40, "magnetic_order": "none"}, "notes_on_the_results": {"notes": ["In the vibration at 361 cm⁻¹, with the largest move of an atom taken as 0.1 Å, the first-order changes of length include +0.10 Å for Cu–S (2.35 Å long) and −0.09 to +0.03 Å for Sc–S (2.44 to 2.62 Å long, and changing most at 2.55).", "For the three strongest lines, the sites with at least 15% of the kinetic energy are: S2 (66%) and Sc2 (28%) in the A1 line at 361 cm⁻¹; S1 (54%) and S2 (46%) in the E line at 209 cm⁻¹; Cu (80%) in the T2 line at 104 cm⁻¹. An element's sites are numbered in the structure's order.", "With a least direct gap of only 1.23 eV in r²SCAN, the Raman strengths are rough, and in our test a gap of 1.2 eV gave ZnO the wrong strongest line. They grow fast as a gap narrows, so any error in the gap shows in them, and a laser of 2.33 eV that is near the real gap, or above it, gives other strengths, by resonance.", "Polar modes are given at their transverse frequencies, with only the Raman area that is scattered within about 15 cm⁻¹ of those. Their longitudinal and oblique waves scatter at other frequencies, up to 406 cm⁻¹, and are left out of the lines, the total and the shares."]}, "run_times": {"this_property": ["r²SCAN DFPT Γ-point phonons, permittivity and Born charges with their ground state (14 atoms, 5×5×5 k-mesh, further k-points of its own for the field's response): 3.1 min on 4 vCPUs (Intel Xeon 6975P-C).", "r²SCAN DFPT Raman tensors and χ⁽²⁾ with their ground state (14 atoms, 3×3×3 k-mesh, 4×4×4 k-mesh for the density and further k-points of its own for the field's response): 72 s on 16 vCPUs (Intel Xeon).", "Together these used 32 vCPU-minutes."]}}